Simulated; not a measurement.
{"formula": "AgAu2Zn", "space_group": "Cmmm", "property": "Bader charges", "method": {"name": "r²SCAN, with Bader's analysis of the density", "program": "our DFT code", "known_error": "In our tests on over 100 crystals, our DFT code's and VASP's mean charges of an element differed by 0.01 e in the median, and by about 0.3 e at most, in perchlorates, where our DFT code's match a calculation with all the electrons."}, "notes": ["A Bader charge is not an oxidation state: in a salt it's usually smaller, and in an alloy it also counts how the atoms share the space.", "Our own script averages the atoms' charges, and gives any maximum of the density on a bond between two like atoms of a non-metal or metalloid to those atoms.", "Electrons between the atoms, as in an electride, count as an atom's unless the density has a maximum there.", "The values leave out spin–orbit coupling."], "values": {"mean_charges_e": {"Ag": 0.19, "Au": -0.38, "Zn": 0.57}, "mean_basin_volumes_Å3": {"Ag": 15.3, "Au": 19.4, "Zn": 12.4}}, "structure": {"cell": {"a": 5.758, "b": 7.752, "c": 2.979}, "sites": [["Ag", "2a", 0, 0, 0], ["Au", "4f", 0.25, 0.25, 0.5], ["Zn", "2b", 0.5, 0, 0]], "relaxed_in": "r²SCAN", "starting_structure": "a calculated one from the Alexandria database"}, "ground_state": {"method": "r²SCAN", "program": "our DFT code", "energy_above_hull_meV_per_atom": 36, "magnetic_order": "none"}, "notes_on_the_results": {"notes": ["The remaining notes are on the crystal's structure and ground state.", "The crystal lies 36 meV per atom above another structure of this formula, one built by analogy with a form of CuAgAu₂, in space group P4/mmm."]}, "run_times": {"this_property": ["Our DFT code, r²SCAN single point with Bader charges (4 atoms, 3,072 k-points): 71 s on 4 vCPUs (Intel Xeon)."]}}